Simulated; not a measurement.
{"formula": "Sr5Ir6O18", "space_group": "Im-3", "property": "Bader charges", "method": {"name": "r²SCAN, with Bader's analysis of the density", "program": "our DFT code", "known_error": "In our tests on over 100 crystals, our DFT code's and VASP's mean charges of an element differed by 0.01 e in the median, and by about 0.3 e at most, in perchlorates, where our DFT code's match a calculation with all the electrons."}, "notes": ["A Bader charge is not an oxidation state: in a salt it's usually smaller, and in an alloy it also counts how the atoms share the space.", "Our own script averages the atoms' charges, and gives any maximum of the density on a bond between two like atoms of a non-metal or metalloid to those atoms.", "Electrons between the atoms, as in an electride, count as an atom's unless the density has a maximum there.", "The values leave out spin–orbit coupling."], "caution": "The crystal's structure or ground state is in some doubt; see the notes after the results.", "values": {"mean_charges_e": {"Sr": 1.64, "Ir": 1.84, "O": -1.07}, "mean_basin_volumes_Å3": {"Sr": 19.3, "Ir": 11.6, "O": 13.1}}, "structure": {"cell": {"a": 9.296}, "sites": [["Sr", "2a", 0, 0, 0], ["Sr", "8c", 0.25, 0.25, 0.25], ["Ir", "12e", 0.1557, 0, 0.5], ["O", "12d", 0.3464, 0, 0], ["O", "24g", 0, 0.3359, 0.2896]], "relaxed_in": "r²SCAN", "starting_structure": "a calculated one from the Materials Project"}, "ground_state": {"method": "r²SCAN", "program": "our DFT code", "energy_above_hull_meV_per_atom": 148, "magnetic_order": "none"}, "notes_on_the_results": {"notes": ["The remaining notes are on the crystal's structure and ground state.", "Started from a learned potential's guess instead, DFT relaxes the crystal into another form, with space group C2/m and 13.58 Å³ per atom, which is 33 meV per atom lower, and which the energy above the hull doesn't count.", "Another structure of this formula, one from the Materials Project in space group Im-3 too, with much the same sites but 2% smaller in volume, lies 18 meV per atom below the crystal.", "Spin–orbit coupling takes the ground state's density of states at the Fermi level from 0.46 to 0.28 per eV per atom."]}, "run_times": {"this_property": ["Our DFT code, r²SCAN single point with Bader charges (29 atoms, 6×6×6 k-mesh): 11 s on 16 vCPUs (AMD EPYC)."]}}